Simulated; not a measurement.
{"formula": "GaAl7N8", "space_group": "Cm", "property": "pair of antisites", "of": {"defect": "Al and Ga on each other's sites", "charge": 0}, "method": {"name": "r²SCAN supercell, relaxed in a fixed cell", "program": "dft", "known_error": "It wasn't checked against measurement; in seven tests a larger cell changed it by up to 0.34 eV, and may change it by more where the two atoms aren't neighbours or leave their sites."}, "notes": ["Two nearby atoms of unlike elements, from among Al and Ga, were exchanged in a supercell of 96 atoms that repeats every 10.0 Å, and all atoms were relaxed in the fixed cell.", "Only the neutral defect was calculated, though in a crystal with a gap a charged one may cost less.", "An element's sites are numbered in the order in which the structure lists them.", "The remaining notes are on the crystal's structure and ground state.", "The gap in r²SCAN is typically 20 to 30% too narrow, by our tests."], "caution": "Some of these results are doubtful; see the notes after them.", "values": {"energy_to_exchange_two_nearby_atoms_eV": -0.03}, "structure": {"cell": {"a": 10.018, "b": 6.231, "c": 7.364, "beta": 132.88}, "sites": [["Ga", "2a", 0, 0, 0], ["Al", "2a", 0.0854, 0, 0.6667], ["Al", "2a", 0.5012, 0, 0.0005], ["Al", "2a", 0.5827, 0, 0.666], ["Al", "4b", 0.2511, 0.2502, 0.5007], ["Al", "4b", 0.3348, 0.2494, 0.1681], ["N", "2a", 0.3109, 0, 0.0007], ["N", "2a", 0.3929, 0, 0.6667], ["N", "2a", 0.8053, 0, 1], ["N", "2a", 0.8928, 0, 0.6602], ["N", "4b", 0.0613, 0.2506, 0.5007], ["N", "4b", 0.1471, 0.2547, 0.1709]], "relaxed_in": "r²SCAN", "starting_structure": "an ordered model of a disordered alloy, made by putting other elements into a structure from the Materials Project or the Crystallography Open Database and relaxing it with the learned potential PET-OMat"}, "ground_state": {"method": "r²SCAN", "program": "dft", "energy_above_hull_meV_per_atom": 3, "magnetic_order": "none"}, "notes_on_the_results": {"notes": ["The cheapest pair is Al3–Ga (3.09 Å), whose exchange takes −0.03 eV. Since that is below zero, the crystal is lower with some atoms exchanged than in this order.", "The mean distance to the atoms that were nearest to each site goes from 1.89 to 1.95 Å with Ga on Al3's site (4 N) and from 1.94 to 1.89 Å with Al on Ga's site (4 N).", "The crystal's gap in r²SCAN is 4.47 eV, and the swap leaves no level deep in it, and no free electrons or holes.", "A learned potential (PET-OMat) gave DFT its first guesses, and found no other low minimum by pushing the atoms around this pair, leaving aside any in which it goes back. Also relaxed: Al1–Ga (3.10 Å), at the same energy; Al5–Ga (3.08 Å), 0.01 eV higher; Al2–Ga (3.12 Å), 0.01 eV higher; Al4–Ga (3.11 Å), 0.02 eV higher."]}, "run_times": {"this_property": ["The learned potential PET-OMat, relaxations of a supercell with an antisite pair (96 atoms, 5 defect positions): 46 s on 16 vCPUs (AMD EPYC).", "r²SCAN relaxation in a fixed cell, 6 runs (96 atoms, 6 k-points, 4 steps): 18 to 24 s each on 16 vCPUs (AMD EPYC), summing to 2.0 min.", "r²SCAN single point, 15 runs (96 atoms): from 25 s (6 k-points, spin-polarised) to 1.8 min (3×3×3 k-mesh) on 16 vCPUs, summing to 10 min.", "r²SCAN single point, 2 runs (16 atoms): 11 s (36 k-points) and 22 s (162 k-points) on 4 vCPUs (AMD EPYC).", "Together these used 3.5 vCPU-hours.", "Its runs, timed or not, include those on the perfect crystal."]}}